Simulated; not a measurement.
{"formula": "LaMoN3", "space_group": "R3c", "property": "Raman spectrum", "method": {"name": "harmonic modes at Γ, from force constants, Born charges and Raman tensors by perturbation theory in r²SCAN, with Placzek's formula for a powder's areas at 532 nm and 300 K, off resonance", "program": "The DFT code, with our own scripts for the modes, their symmetries and their areas", "known_error": "In our tests on 40 insulators, half of 110 measured Raman lines were met within 1.4%, and nine in ten within 7%; the line of largest area was the one that is measured strongest in 8 of 10 crystals (whose spectra we took from memory), and no efficiency was set against a measured one."}, "notes": ["Strongest means of largest area. Widths aren't calculated, and a narrow line may stand taller.", "Only a few kinds of bond are examined in naming a mode's motion, so it may also stretch others.", "Polar modes are given at their transverse frequencies, with only the Raman area that is scattered within about 15 cm⁻¹ of those. Their longitudinal and oblique waves scatter at other frequencies, and are left out of the lines, the total and the shares.", "Stability away from Γ wasn't calculated.", "The remaining notes are on the crystal's structure and ground state.", "The gap in r²SCAN is typically 20 to 30% too narrow, by our tests."], "caution": "Some of these results are doubtful; see the notes after them.", "structure": {"cell": {"a": 5.694, "c": 14.031}, "sites": [["La", "6a", 0, 0, 0], ["Mo", "6a", 0, 0, 0.247], ["N", "18b", 0.1147, 0.335, 0.3561]], "relaxed_in": "r²SCAN", "starting_structure": "a calculated one from the Materials Project"}, "values": {"lines_allowed_by_symmetry": 13, "strongest_line_cm-1": 389, "strongest_line_percent_of_area": 28, "strongest_line_efficiency_1e-9_per_cm_per_sr": 17000, "total_efficiency_1e-9_per_cm_per_sr": 59000, "lines": [{"frequency_cm-1": 93, "symmetry": "E", "area_percent_of_strongest": 21, "kinetic_energy_and_motion": "N 86%"}, {"frequency_cm-1": 129, "symmetry": "E", "area_percent_of_strongest": 3, "kinetic_energy_and_motion": "La 90%"}, {"frequency_cm-1": 147, "symmetry": "A1", "area_percent_of_strongest": 2, "kinetic_energy_and_motion": "La 49%, Mo 34%, N 16%"}, {"frequency_cm-1": 152, "symmetry": "E", "area_percent_of_strongest": 4, "kinetic_energy_and_motion": "La 46%, Mo 29%, N 26%"}, {"frequency_cm-1": 210, "symmetry": "E", "area_percent_of_strongest": 4, "kinetic_energy_and_motion": "Mo 79%, N 20%"}, {"frequency_cm-1": 237, "symmetry": "A1", "area_percent_of_strongest": "<1", "kinetic_energy_and_motion": "N 99%"}, {"frequency_cm-1": 290, "symmetry": "E", "area_percent_of_strongest": 37, "kinetic_energy_and_motion": "N 71%, Mo 27%"}, {"frequency_cm-1": 362, "symmetry": "E", "area_percent_of_strongest": 81, "kinetic_energy_and_motion": "N 92%"}, {"frequency_cm-1": 389, "symmetry": "A1", "area_percent_of_strongest": 100, "kinetic_energy_and_motion": "N 72%, Mo 28%"}, {"frequency_cm-1": 475, "symmetry": "E", "area_percent_of_strongest": 5, "kinetic_energy_and_motion": "N 99%"}, {"frequency_cm-1": 621, "symmetry": "E", "area_percent_of_strongest": 31, "kinetic_energy_and_motion": "N 99%; stretches Mo–N"}, {"frequency_cm-1": 719, "symmetry": "E", "area_percent_of_strongest": 11, "kinetic_energy_and_motion": "N 84%, Mo 16%; stretches Mo–N"}, {"frequency_cm-1": 771, "symmetry": "A1", "area_percent_of_strongest": 54, "kinetic_energy_and_motion": "N 98%; stretches Mo–N"}], "optical_modes_by_where_symmetry_allows_them": {"Raman and infrared": "4A1 + 9E", "neither Raman nor infrared": "5A2"}, "mean_electronic_permittivity": 11.79}, "ground_state": {"method": "r²SCAN", "program": "dft", "energy_above_hull_meV_per_atom": 0, "magnetic_order": "none"}, "notes_on_the_results": {"notes": ["The line at 362 cm⁻¹ is 81% as strong as the strongest, so a small error could make them change places.", "In the vibration at 389 cm⁻¹, with the largest move of an atom taken as 0.1 Å, the first-order changes of length include +0.03 Å for Mo–N (1.85 Å long) and 0.00 to +0.09 Å for La–N (2.57 to 2.63 Å long, and changing most at 2.63).", "With a least direct gap of only 1.74 eV in r²SCAN, the Raman strengths are rough, and in our test a gap of 1.2 eV gave ZnO the wrong strongest line. They grow fast as a gap narrows, so any error in the gap shows in them, and a laser of 2.33 eV that is near the real gap, or above it, gives other strengths, by resonance."]}, "run_times": {"this_property": ["r²SCAN DFPT Γ-point phonons, permittivity and Born charges with their ground state (10 atoms, 5×5×5 k-mesh, further k-points of its own for the field's response): 26 s on 16 vCPUs (AMD EPYC).", "r²SCAN DFPT Raman tensors and χ⁽²⁾ with their ground state (10 atoms, 4×4×4 k-mesh, 7×7×7 k-mesh for the density and further k-points of its own for the field's response): 95 s on 16 vCPUs (AMD EPYC).", "Together these used 32 vCPU-minutes."]}}